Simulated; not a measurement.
{"formula": "Fe2VS4", "space_group": "Cm", "property": "band gap and magnetic moments under pressure", "method": {"name": "r²SCAN, from cells of slightly less and more volume with the shape and atoms relaxed, at 0 K", "program": "dft", "known_error": "In our tests of r²SCAN on nine mostly stiff crystals without moments, the gap's dE/d ln V was on average 1.0 eV from the measured one and its dE/dP 7 meV per GPa, though a soft crystal's error per GPa can be many times that, and those tests say nothing of a magnet's slopes."}, "notes": ["The remaining notes are on the crystal's structure and ground state.", "r²SCAN's large moments can open a gap in a chalcogenide or pnictide of Fe, Co or Ni that is really a metal, as FeSe is, though a real gap may also be over twice as wide.", "r²SCAN can choose the wrong magnetic order, or give one to a crystal that really has none."], "caution": "The crystal's structure or ground state is in some doubt; see the notes after the results.", "structure": {"cell": {"a": 12.536, "b": 3.454, "c": 5.974, "beta": 116.49}, "sites": [["Fe", "2a", 0, 0, 0], ["Fe", "2a", 0.2631, 0, 0.3152], ["V", "2a", 0.5137, 0, 0.5993], ["S", "2a", 0.1422, 0, 0.8535], ["S", "2a", 0.3743, 0, 0.7607], ["S", "2a", 0.6235, 0, 0.3295], ["S", "2a", 0.8946, 0, 0.2851]], "relaxed_in": "r²SCAN", "starting_structure": "a calculated one from the Alexandria database"}, "values": {"gap_slope_with_pressure_meV_per_GPa": -32.2, "gap_slope_with_log_volume_eV": 2.37, "least_direct_gap_slope_with_log_volume_eV": 1.91, "log_moment_slope_with_log_volume": 0.55, "hydrostatic_bulk_modulus_GPa": 73.8}, "ground_state": {"method": "r²SCAN", "program": "dft", "energy_above_hull_meV_per_atom": 47, "band_gap_eV": 0.14, "magnetic_order": "antiferromagnetic"}, "notes_on_the_results": {"notes": ["With 1% less and more volume (steps of 0.01 in ln V), and the shape and atoms relaxed, in the same magnetic order, the pressure changes by +0.75 and −0.73 GPa, which is a bulk modulus of 73.8 GPa. Each 1% of volume changes a by 0.34%, b by 0.36% and c by 0.38%, and the angles too.", "The r²SCAN gap changes by −25 meV when squeezed and by +23 meV when stretched, so dE/d ln V is 2.37 eV and dE/dP is −32.2 meV per GPa.", "The least direct gap changes by −20 meV when squeezed and by +18 meV when stretched, so its dE/d ln V is 1.91 eV and its dE/dP is −25.9 meV per GPa.", "The integral of the spin density's size, which is 1.41 μB per atom, changes by −0.57% when squeezed and by +0.54% when stretched, so d ln m/d ln V is 0.55.", "The remaining notes are on the crystal's structure and ground state.", "Against the structure on which the magnetic orders were first compared, the lowest one's relaxation strains the crystal by up to 1.9% and shifts atoms by up to 0.10 Å."]}, "run_times": {"this_property": ["r²SCAN relaxation in a fixed cell, 9 runs (14 atoms, 225 k-points, spin-polarised): from 30 s (1 step) to 2.3 min (5 steps) on 16 vCPUs, summing to 10 min.", "r²SCAN single point with band energies, 3 runs (14 atoms, 225 k-points, bands at 170 k-points, spin-polarised): 24 to 95 s each on 16 vCPUs, summing to 3.4 min.", "Together these used 3.5 vCPU-hours."]}}